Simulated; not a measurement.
{"formula": "Ba2ZnO3", "space_group": "C2/c", "property": "point defect", "of": {"defect": "N on O's site", "site": ["O", "4e", 0, 0.4063, 0.25]}, "method": {"name": "HSE06 supercell at one k-point, with the atoms held where r²SCAN left them after a search in PBEsol, and corrected for its size", "program": "VASP 6.6.1, with our DFT code for the band gap and the permittivities, and pydefect 0.10.1 for the correction", "known_error": "Only two deep acceptors' levels were checked, which were 0.06 and 0.13 eV deeper than measured."}, "notes": ["Each charge's spin was chosen in PBEsol, at a k-point that splits degenerate levels, so a higher one may be the true one. Only the nearest neighbours are listed, so longer bonds may be left out.", "The remaining notes are on the crystal's structure and ground state.", "The gap in r²SCAN is typically 20 to 30% too narrow, by our tests."], "caution": "Some of these results are doubtful; see the notes after them.", "values": {"host_band_gap_eV": 4.41, "stable_charges": [1, 0, -1], "transition_levels": [{"charges": "+1/0", "above_valence_band_eV": 0.71, "below_conduction_band_eV": 3.7}, {"charges": "0/-1", "above_valence_band_eV": 1.99, "below_conduction_band_eV": 2.42}]}, "structure": {"cell": {"a": 5.849, "b": 11.374, "c": 12.585, "beta": 93.29}, "sites": [["Ba", "8f", 0.2336, 0.2051, 0.3474], ["Ba", "8f", 0.2409, 0.1037, 0.925], ["Zn", "8f", 0.2294, 0.4983, 0.8362], ["O", "4e", 0, 0.003, 0.25], ["O", "4e", 0, 0.4063, 0.25], ["O", "8f", 0.1818, 0.3297, 0.8669], ["O", "8f", 0.2271, 0.0985, 0.5352]], "relaxed_in": "r²SCAN", "starting_structure": "a measured one from the Crystallography Open Database"}, "ground_state": {"method": "r²SCAN", "program": "our DFT code", "energy_above_hull_meV_per_atom": 0, "magnetic_order": "none"}, "notes_on_the_results": {"notes": ["Charges from +1 to −1 were calculated, in a supercell of 72 atoms whose images lie 10.5 Å apart. There, at one mean-value k-point, away from Γ, VASP relaxed ten defect structures with PBEsol, and then, with r²SCAN, the best at each charge that the defect held. A relaxation stops, often at its first step in the second functional, once it is predicted to gain under 4 meV more in the first or 8 meV in the second, and that gain is counted. One that runs out of steps may have up to 50 meV left. The size correction (after Kumagai and Oba) uses a static permittivity of 17 to 22 by axis. Of three sites it is on the one that is lowest at a charge of −1, by 0.11 and 0.37 eV in PBEsol. Its other charges were started only there, and on another site its levels may differ. Of the four sites that O has, only three were calculated.", "VASP then ran HSE06 on three of the defect's structures and on the perfect cell, with the atoms held. Those are the states that were stable in r²SCAN or might become so, and the hybrid hasn't tested any other charge. The valence-band top is the perfect cell's highest level, moved by r²SCAN's step from its k-point to the true top, and the gap of 4.4 eV is HSE06's by our DFT code.", "As the Fermi level rises through the gap, the defect's charge goes from +1 to 0, then −1. (+1/0) lies 0.71 eV above the valence-band top and 3.70 eV below the conduction-band bottom. (0/−1) lies 1.99 eV above the valence-band top and 2.42 eV below the conduction-band bottom.", "Counting from the valence-band top, the study from r²SCAN's energies, in the same gap, has (+1/0) at 1.05 eV; (0/−1) at 2.09 eV.", "At a charge of −1, it has 2 Zn at 1.95 Å and 4 Ba at 2.74 to 2.82 Å, where O had 2 Zn at 2.00 Å and 4 Ba at 2.75 to 2.90 Å. At a charge of 0, with one unpaired electron and 80% of the atoms' spin on one N, it has 2 Zn at 1.97 Å and 4 Ba at 2.77 to 2.97 Å, where O had 2 Zn at 2.00 Å and 4 Ba at 2.75 to 2.90 Å. At a charge of +1, with two unpaired electrons and 58% of the atoms' spin on one N, it has 2 Zn at 1.99 Å and 4 Ba at 2.83 to 3.01 Å, where O had 2 Zn at 2.00 Å and 4 Ba at 2.75 to 2.90 Å.", "HSE06 often makes so wide a gap too narrow, by a few tenths of an eV or, in the widest, by over 2 eV, so levels may lie further from one edge or both than is given, and one just inside the true gap may be missed."]}, "run_times": {"this_property": ["Our DFT code, r²SCAN single point (24 atoms, 24 k-points): 13 s on 4 vCPUs (AMD EPYC).", "Our DFT code, HSE06 single point with band energies (24 atoms, 20 k-points, bands at 1 k-point): 2.6 min on 16 vCPUs (AMD EPYC).", "Our DFT code, r²SCAN single point with band energies (24 atoms, 50 k-points, bands at 4 k-points): 10 s on 16 vCPUs (AMD EPYC).", "Our DFT code, r²SCAN DFPT Γ-point phonons, permittivity and Born charges with their ground state (24 atoms, 24 k-points, further k-points of its own for the field's response): 72 s on 16 vCPUs (AMD EPYC).", "pydefect, finite-size charge corrections, 11 runs: 2 to 3 s each on 4 vCPUs, summing to 23 s.", "Its runs, timed or not, include those on the perfect crystal, and the semilocal search for the defect's structures."]}}